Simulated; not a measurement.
{"formula": "AgIn(SO4)2", "space_group": "C2/m", "property": "Seebeck coefficient against doping and temperature", "of": {"carriers": "holes"}, "method": {"name": "Boltzmann equation at a constant relaxation time, on HSE06's bands with spin–orbit coupling, as our own script fitted them to its levels and r²SCAN's", "program": "The DFT code and BoltzTraP2 26.3.1", "known_error": "In our only tests with gaps over 1 eV in r²SCAN, on three oxides and TiCoSb, whose gaps reach 2.2 eV, it fell short of all 14 measured coefficients, typically by a third."}, "notes": ["BoltzTraP2 interpolated the bands from 255 k-points that symmetry leaves distinct, and misses further points near the edges by about 1 meV.", "Each mass is that of one parabolic band with as many holes and the same conductivity or Seebeck coefficient.", "The values without an axis are for grains of all orientations side by side. In so low a symmetry the axes are the conductivity's principal ones, which are found anew at each doping and temperature.", "While one sign of carrier conducts, the coefficient depends on how the relaxation time changes with energy, and not on its length. The second set of values has scattering in proportion to the density of states, which in doped crystals missed measurements by more, nearly always falling short, and sometimes had the wrong sign.", "Doping only moves the Fermi level in the static crystal's bands, which is crude at 10²¹ per cm³. Phonon drag and polarons are left out, and whether the crystal can be so doped or so heated isn't calculated.", "The remaining notes are on the crystal's structure and ground state.", "r²SCAN puts Cu's and Ag's filled d levels too high, so such a compound's gap is typically 0.8 to 1.5 eV too narrow, and can close."], "caution": "Some of these results are doubtful; see the notes after them.", "structure": {"cell": {"a": 8.226, "b": 5.336, "c": 7.407, "beta": 89.82}, "sites": [["Ag", "2a", 0, 0, 0], ["In", "2c", 0, 0, 0.5], ["S", "4i", 0.359, 0, 0.2761], ["O", "4i", 0.2519, 0, 0.4375], ["O", "4i", 0.2747, 0, 0.1057], ["O", "8j", 0.0336, 0.2733, 0.711]], "relaxed_in": "r²SCAN", "starting_structure": "a calculated one, made by putting other elements into a structure from the Materials Project or the Crystallography Open Database and relaxing it with the learned potential PET-OMat"}, "values": {"net_doping_per_cm3": [1e+18, 1e+19, 1e+20, 1e+21], "seebeck_coefficient_microvolt_per_K": {"300 K": [777, 579, 380, 181], "600 K": [809, 610, 412, 210], "900 K": [822, 624, 425, 223]}, "seebeck_coefficient_with_scattering_by_density_of_states_microvolt_per_K": {"300 K": [780, 581, 384, 194], "600 K": [829, 630, 432, 232], "900 K": [841, 643, 444, 242]}, "seebeck_coefficient_by_axis_microvolt_per_K": {"best conducting": {"300 K": [763, 565, 366, 167], "600 K": [797, 599, 400, 219], "900 K": [832, 633, 434, 232]}, "second": {"300 K": [790, 591, 393, 193], "600 K": [819, 620, 422, 198], "900 K": [808, 610, 411, 208]}, "third": {"300 K": [802, 603, 404, 198], "600 K": [820, 621, 422, 219], "900 K": [844, 646, 447, 247]}}, "conductivity_over_relaxation_time_1e18_per_ohm_m_s": {"300 K": [0.0047, 0.047, 0.47, 4.4], "600 K": [0.0035, 0.035, 0.34, 3.3], "900 K": [0.0027, 0.027, 0.27, 2.6]}, "conductivity_over_relaxation_time_by_axis_1e18_per_ohm_m_s": {"best conducting": {"300 K": [0.0073, 0.073, 0.72, 6.5], "600 K": [0.0048, 0.048, 0.48, 4.5], "900 K": [0.0039, 0.039, 0.39, 3.7]}, "second": {"300 K": [0.0059, 0.059, 0.58, 5.6], "600 K": [0.0047, 0.047, 0.47, 4.4], "900 K": [0.0036, 0.036, 0.36, 3.3]}, "third": {"300 K": [0.001, 0.01, 0.1, 1.0], "600 K": [0.00085, 0.0085, 0.085, 0.81], "900 K": [0.00072, 0.0072, 0.072, 0.69]}}, "fermi_level_below_the_valence_band_top_eV": {"300 K": [-0.19, -0.13, -0.07, 0.0], "600 K": [-0.41, -0.29, -0.17, -0.05], "900 K": [-0.65, -0.47, -0.29, -0.1]}, "conductivity_mass_in_electron_masses": {"300 K": [6.0, 6.0, 6.0, 6.5], "600 K": [8.1, 8.1, 8.2, 8.7], "900 K": [10, 10, 10, 11]}, "seebeck_mass_in_electron_masses": {"300 K": [9.0, 9.0, 8.9, 8.1], "600 K": [5.8, 5.8, 5.7, 5.2], "900 K": [4.3, 4.3, 4.2, 3.9]}, "highest_power_factor_over_relaxation_time_1e10_W_per_m_K2_s": {"300 K": 14, "600 K": 14, "900 K": 13}, "doping_at_that_power_factor_per_cm3": {"300 K": 9e+20, "600 K": 1e+21, "900 K": 1e+21}, "seebeck_coefficient_at_that_power_factor_microvolt_per_K": {"300 K": 188, "600 K": 210, "900 K": 223}, "gap_of_these_bands_eV": 4.26}, "ground_state": {"method": "r²SCAN", "program": "dft", "energy_above_hull_meV_per_atom": 4, "magnetic_order": "none"}, "notes_on_the_results": {"notes": ["The holes are so heavy that they may hop rather than move in bands, which the calculation assumes.", "The bands are r²SCAN's, corrected by a fit to HSE06's own levels at 54 k-points. Near the edges the fit misses a point that is left out of it by about 1 meV, on average.", "The bands have a gap of 4.26 eV, against a gap of 2.85 eV in r²SCAN with spin–orbit coupling.", "Within 0.3 eV of their top, the valence bands have maxima at the zone-boundary point k = (0.5, 0.5, 0) (one valley) and at the zone-boundary point k = (1, 0, 0) (one valley, 0.25 eV lower). Here k is in the reciprocal axes of the conventional cell. Valleys with a barrier of under 15 meV between them count as one.", "The highest power factor is sought among the dopings of 10¹⁷ to 10²¹ per cm³ that give the coefficient the carriers' own sign, and leave the Fermi level within 0.5 eV of the gap. At 600 and 900 K it is still rising at one of those limits."]}, "run_times": {"this_property": ["r²SCAN+SOC single point with band energies, 5 runs (12 atoms, 63 k-points): from 10 s (bands at 11 k-points) to 23 s (bands at 132 k-points) on 16 vCPUs (AMD EPYC), summing to 79 s.", "Gaussian-process model of a hybrid's correction to the bands, 3 runs: 1 to 2 s each on 4 vCPUs (AMD EPYC), summing to 5 s.", "HSE06+SOC single point with band energies, 2 runs (12 atoms, 24 k-points, light settings): 56 s (bands at 19 k-points) and 60 s (bands at 24 k-points) on 16 vCPUs (AMD EPYC).", "BoltzTraP2, band interpolation and Boltzmann transport (12 atoms, 6 bands, 255 irreducible k-points): 6 s on 4 vCPUs (Intel Xeon).", "BoltzTraP2, band interpolation and search for valleys (12 atoms, 6 bands, 255 irreducible k-points): 3 s on 4 vCPUs (Intel Xeon).", "Together these used 53 vCPU-minutes."]}}